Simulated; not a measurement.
{"formula": "Cs2K(CO3)2", "space_group": "C2/m", "property": "Bader charges", "method": {"name": "r²SCAN, with Bader's analysis of the density", "program": "our DFT code", "known_error": "In our tests on over 100 crystals, our DFT code's and VASP's mean charges of an element differed by 0.01 e in the median, and by about 0.3 e at most, in perchlorates, where our DFT code's match a calculation with all the electrons."}, "notes": ["A Bader charge is not an oxidation state: in a salt it's usually smaller, and in an alloy it also counts how the atoms share the space.", "Our own script averages the atoms' charges, and gives any maximum of the density on a bond between two like atoms of a non-metal or metalloid to those atoms.", "Electrons between the atoms, as in an electride, count as an atom's unless the density has a maximum there.", "The remaining notes are on the crystal's structure and ground state.", "r²SCAN can give a metal moments that are too large, or that the real one lacks, and can choose the wrong order."], "caution": "The crystal's structure or ground state is in some doubt; see the notes after the results.", "values": {"mean_charges_e": {"Cs": 0.89, "K": 0.89, "C": 2.38, "O": -1.24}, "mean_basin_volumes_Å3": {"Cs": 35.0, "K": 19.3, "C": 3.1, "O": 17.4}}, "structure": {"cell": {"a": 10.703, "b": 6.035, "c": 7.19, "beta": 120.7}, "sites": [["Cs", "4i", 0.2155, 0, 0.6711], ["K", "2a", 0, 0, 0], ["C", "4i", 0.4229, 0, 0.2385], ["O", "4i", 0.2938, 0, 0.2062], ["O", "8j", 0.0129, 0.3162, 0.7476]], "relaxed_in": "r²SCAN", "starting_structure": "a calculated one from the Alexandria database"}, "ground_state": {"method": "r²SCAN", "program": "our DFT code", "energy_above_hull_meV_per_atom": 17, "magnetic_order": "ferromagnetic", "kind_of_order_is_decided_in_this_method": false}, "notes_on_the_results": {"notes": ["The remaining notes are on the crystal's structure and ground state.", "The magnetic order is undecided, since a rougher run with opposed spins, which are slight within the atomic spheres, ended near or below parallel spins and wasn't followed up.", "The ground state's Fermi level lies less than 0.1 eV above a gap of about 0.6 eV, with 1 electron between them for every 11 atoms, and about 0.1 eV below a gap of about 5.0 eV, with 1 hole between them for every 11 atoms. The crystal's carriers and moments are those of holes in its anions' p bands. A functional without exact exchange spreads such holes too far, and so can a hybrid on the same symmetric structure. A real crystal would probably trap them, on single anions or in bonds between two, and not be a magnetic metal."]}, "run_times": {"this_property": ["Our DFT code, r²SCAN single point with Bader charges (11 atoms, 448 k-points, spin-polarised): 51 s on 16 vCPUs (Intel Xeon)."]}}